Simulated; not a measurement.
{"formula": "Ti8FeRh3", "space_group": "P4/mmm", "property": "magnetic ground state among collinear orders", "method": {"name": "r²SCAN", "program": "dft", "known_error": "On metals of V to Ni other than oxides and halides in our tests, it told rightly whether a magnet has a net moment or is an antiferromagnet in 82 of 96, made strong magnets' net moments 14% too large on average, and gave moments to 13 of 22 that have no magnetic order. Its competing phases and elements may have used any of our builds. Put on one zero, their energies agreed within 0.13 meV per atom in nine of ten, but about one magnetic run in fifty ended in another state."}, "notes": ["The moments are spins alone, and a site's is that within a sphere whose radius is about 0.4 of its atom's shortest bond.", "A label such as Ti3 counts that element's sites, in the structure's order.", "Moments that are too large can reverse the polarisation's sign, as they do in iron.", "r²SCAN puts the magnetic metals Cr, Fe and Co too low in energy beside many of their compounds, so one that has been made can seem unstable, most of all where that element is among its competing phases.", "In our tests r²SCAN made most magnetic metals' net moments too large, a few by over half. A weak moment can be several times too large, and even a large one may not be real."], "caution": "Some of these results are doubtful; see the notes after them.", "structure": {"cell": {"a": 3.037, "c": 19.463}, "sites": [["Ti", "2g", 0, 0, 0.1658], ["Ti", "2g", 0, 0, 0.3286], ["Ti", "2h", 0.5, 0.5, 0.0739], ["Ti", "2h", 0.5, 0.5, 0.4183], ["Fe", "1a", 0, 0, 0], ["Rh", "1b", 0, 0, 0.5], ["Rh", "2h", 0.5, 0.5, 0.2471]], "relaxed_in": "r²SCAN", "starting_structure": "a calculated one, made by putting other elements into a structure from the Materials Project or the Crystallography Open Database and relaxing it with the learned potential PET-OMat"}, "values": {"magnetic_order": "ferrimagnetic", "kind_of_order_is_decided_in_this_method": false, "net_moment_μB_per_formula_unit": 0.15, "magnetisation_T": 0.01, "site_moments_μB": {"Ti3": -0.25, "Fe": 0.89}, "spin_polarisation_at_fermi_level_percent": -6, "list_of_orders": [{"order": "parallel spins on Fe", "energy_meV_per_magnetic_atom": 0}, {"order": "spins opposed in none of the Fe–Fe pairs at 3.04 Å and all at 19.46 Å", "energy_meV_per_magnetic_atom": 0.3}, {"order": "spins opposed in half of the Fe–Fe pairs at 3.04 Å and none at 19.46 Å (0.5 μB on Fe)", "energy_meV_per_magnetic_atom": 0.5}, {"order": "spins opposed in 1/4 of the Fe–Fe pairs at 3.04 Å and none at 19.46 Å (0.5 μB on Fe)", "energy_meV_per_magnetic_atom": 0.7}]}, "ground_state": {"method": "r²SCAN", "program": "dft", "energy_above_hull_meV_per_atom": 21}, "notes_on_the_results": {"notes": ["By their coarse meshes of k-points, the list's energies can be several meV off.", "The polarisation is averaged over about 0.1 eV, and is negative since it favours the minority spin.", "The magnetic order is undecided, since the lowest states are too close to rank with confidence. The values are for one of them. The sites' moments are largely cancelled by an opposed spin that is spread over the other atoms and between them. DFT often gives a metal weak moments that the real one lacks, so this one's may not be real.", "This is the lowest state found from 13 collinear starts. The list's distances and energies, per Fe, are from rougher runs with fewer k-points, on the structure relaxed from parallel spins. With the two compared states relaxed and with the full k-points, the best other state (spins opposed in half of the pairs at 3.04 Å and none at 19.46 Å) lies within 0.1 meV per Fe of it. The list leaves out the state without moments, which lies at +3.5."]}}